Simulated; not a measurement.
{"formula": "TcCl4", "space_group": "Pbca", "property": "band gap", "method": {"name": "HSE06, without phonons or spin–orbit coupling", "program": "dft", "known_error": "In our one test on a magnet of a 4d or 5d metal HSE06's gap was about 2 eV wider than the measured one, and in 44 magnetic insulators of 3d metals it missed by 0.7 eV on average."}, "notes": ["Whether the gap is direct is judged in the zone of the magnetic cell, which is twice as large as the crystal's primitive cell and folds its bands.", "Excitations within a partly filled d shell can absorb light far below this gap.", "The remaining notes are on the crystal's structure and ground state.", "r²SCAN+rVV10 can choose the wrong magnetic order, or give one to a crystal that really has none."], "values": {"band_gap_eV": 2.7, "gap_type": "direct", "least_direct_gap_eV": 2.7}, "structure": {"cell": {"a": 6.022, "b": 11.542, "c": 13.978}, "sites": [["Tc", "8c", 0.0962, 0.1284, 0.1782], ["Cl", "8c", 0.0544, 0.7482, 0.4303], ["Cl", "8c", 0.0778, 0.7444, 0.1917], ["Cl", "8c", 0.2294, 0.5122, 0.3084], ["Cl", "8c", 0.2468, 0.0088, 0.0695]], "relaxed_in": "r²SCAN+rVV10", "starting_structure": "a measured one from the Crystallography Open Database"}, "ground_state": {"method": "r²SCAN+rVV10", "program": "dft", "energy_above_hull_meV_per_atom": 0, "band_gap_eV": 1.59, "magnetic_order": "antiferromagnetic"}, "run_times": {"this_property": ["HSE06 single point with band energies (80 atoms, 3 k-points, bands at 2 k-points, spin-polarised): 4.5 min on 32 vCPUs (AMD EPYC)."]}}